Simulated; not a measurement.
{"formula": "LiCoO2", "space_group": "R-3m", "property": "relaxed structure and ground state", "method": {"name": "LDA", "program": "dft", "in_general": "The crystal is relaxed with density functional theory in a plane-wave PAW code, using LDA, the local density approximation, with spin. DFT starts from a learned potential's guess (PET-MAD or PET-OMat) where that lies near the starting structure, and from the starting structure too where the guess goes far. A few collinear magnetic orders are tried wherever a moment survives, and the relaxation keeps the starting symmetry unless such an order lowers it. All this is at 0 K, for perfectly ordered crystals, without zero-point energy, spin–orbit coupling, a Hubbard U or long-range dispersion forces.", "caveats": ["Its PAW files were made for PBE, and in tests two programs' LDA formation energies typically differed by 0.01 eV per atom, and by 0.02 in oxides."]}, "structure": {"cell": {"a": 2.786, "c": 13.542}, "sites": [["Li", "3a", 0, 0, 0], ["Co", "3b", 0, 0, 0.5], ["O", "6c", 0, 0, 0.2395]], "relaxed_in": "LDA", "starting_structure": "a measured one from the Crystallography Open Database", "before_relaxation": {"space_group": "R-3m", "cell": {"a": 2.815, "c": 14.052}, "sites": [["Li", "3a", 0, 0, 0], ["Co", "3b", 0, 0, 0.5], ["O", "6c", 0, 0, 0.2397]]}}, "values": {"volume_Å3_per_atom": 7.59, "density_g_per_cm3": 5.36, "formation_energy_eV_per_atom": -1.791, "band_gap_eV": 0.98, "least_direct_gap_eV": 1.03, "magnetic_order": "none"}, "measured": ["Measured at 298 K: a = 2.815 Å and c = 14.052 Å (Lin et al., Crystal Growth & Design, 2012; COD 4505482). The relaxed volume is 5.6% smaller. In the measured cell, the relaxed fractional coordinates put every atom within 0.01 Å of its measured place."], "notes_on_the_results": {"notes": ["Relaxed LiCoO₂: space group R-3m, 4 atoms in the primitive cell, 7.59 Å³ per atom, 5.36 g/cm³", "Neighbours: Li has 6 O at 2.05 Å [LiO₆ octahedron, angles 86 to 94°]. Co has 6 O at 1.89 Å [CoO₆ octahedron, angles 85 to 95°]. O has 3 Co at 1.89 Å and 3 Li at 2.05 Å. The shortest Li–Co distance is 2.77 Å, Li–Li 2.79 Å and Co–Co 2.79 Å.", "Formation energy: −1.791 eV per atom, from bcc Li (space group Im-3m), ferromagnetic hcp Co (space group P6_3/mmc) and O₂ molecules.", "Magnetism: no moments. No lower state came from starting with parallel or opposed spins.", "Band gap (LDA): 0.98 eV, indirect, from a point near k = (0.19, 0, 1.23) to a point near k = (0.27, 0, 1.08). At their nearest, the two edges' k-points lie 0.24 Å⁻¹ apart. The least direct gap is 1.03 eV, at a point near k = (0.25, 0, 1.07). Here k is in the reciprocal axes of the conventional cell."]}, "run_times": {"this_calculation": ["LDA single point, 8 runs: from 1 s (4 atoms, 196 k-points, light settings) to 8 s (8 atoms, 250 k-points, spin-polarised, light settings) on 4 vCPUs (Intel Xeon), summing to 35 s.", "LDA relaxation (4 atoms, 256 k-points, 7 steps): 18 s on 4 vCPUs (Intel Xeon).", "LDA single point with band energies, 3 runs (4 atoms, 864 k-points): from 1 s (bands at 15 k-points) to 4 s (bands at 37 k-points) on 4 vCPUs (Intel Xeon), summing to 8 s.", "Together these used 4.1 vCPU-minutes."]}}